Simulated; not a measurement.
{"formula": "Mo5Ge3", "space_group": "P6_3/mcm", "property": "magnetic order and moments", "units": {"net spin moment": "μB per formula unit", "spin moment of Mo": "μB"}, "notes": ["An atom's calculated moment is the spin within a sphere whose radius is about 0.4 of its shortest bond. That isn't what is measured: in an ionic crystal it leaves out part of the ion's spin, a tenth in one test. So no difference from a measured moment is worked out.", "A ground state's magnetic order is among collinear orders.", "A ground state's net spin moment is of the spins alone.", "A ground state's spin moment of Mo is of the spin within an atomic sphere.", "A hybrid's magnetic order is among a few collinear orders from r²SCAN's search.", "The starting structure is a calculated one from the Materials Project, with 16 atoms in the primitive cell.", "Each ground state has the lowest of a few collinear magnetic orders, which needn't be the real crystal's.", "A method without structure_from relaxed the crystal itself. Its time sums all of its runs on this crystal, with any search of magnetic orders. A method with structure_from starts from that ground state, whose runs its time leaves out, and so does one with relaxed_again_from, which then relaxes the crystal by its own method. Runs on elements and free atoms, which many crystals share, are mostly left out too. Machines differ, so like runs' times can differ severalfold. K-points are counted before symmetry."], "calculated": {"the local density approximation": [{"method": "LDA", "program": "our DFT code", "values": {"magnetic order": "none", "net spin moment": 0.0, "spin moment of Mo": 0.0}, "vCPU_hours": 0.36, "longest_run": "Our DFT code, LDA single point (16 atoms, 175 k-points, spin-polarised, light settings): 31 s on 4 vCPUs (Intel Xeon)"}], "GGAs": [{"method": "AM05", "program": "VASP 6.6.1", "values": {"magnetic order": "none", "net spin moment": 0.0, "spin moment of Mo": 0.0}}, {"method": "BLYP", "program": "our DFT code", "values": {"magnetic order": "none", "net spin moment": 0.0, "spin moment of Mo": 0.0}, "vCPU_hours": 0.69, "longest_run": "Our DFT code, BLYP single point (16 atoms, 175 k-points, spin-polarised, light settings): 33 s on 4 vCPUs (AMD EPYC)"}, {"method": "PBE", "program": "VASP 6.6.1", "values": {"magnetic order": "none", "net spin moment": 0.0, "spin moment of Mo": 0.0}}, {"method": "PBE", "program": "our DFT code", "values": {"magnetic order": "none", "net spin moment": 0.0, "spin moment of Mo": 0.0}, "vCPU_hours": 0.79, "longest_run": "Our DFT code, PBE single point (16 atoms, 175 k-points, spin-polarised, light settings): 45 s on 4 vCPUs (Intel Xeon)"}, {"method": "PBEsol", "program": "our DFT code", "values": {"magnetic order": "none", "net spin moment": 0.0, "spin moment of Mo": 0.0}, "vCPU_hours": 0.49, "longest_run": "Our DFT code, PBEsol single point (16 atoms, 175 k-points, spin-polarised, light settings): 37 s on 4 vCPUs (Intel Xeon)"}, {"method": "PBEsol", "program": "VASP 6.6.1", "values": {"magnetic order": "none", "net spin moment": 0.0, "spin moment of Mo": 0.0}}, {"method": "revPBE", "program": "our DFT code", "values": {"magnetic order": "none", "net spin moment": 0.0, "spin moment of Mo": 0.0}, "vCPU_hours": 0.74, "longest_run": "Our DFT code, revPBE single point (16 atoms, 175 k-points, spin-polarised, light settings): 47 s on 4 vCPUs (Intel Xeon)"}, {"method": "RPBE", "program": "our DFT code", "values": {"magnetic order": "none", "net spin moment": 0.0, "spin moment of Mo": 0.0}, "vCPU_hours": 0.8, "longest_run": "Our DFT code, RPBE single point (16 atoms, 175 k-points, spin-polarised, light settings): 42 s on 4 vCPUs (Intel Xeon)"}], "GGAs with dispersion forces": [{"method": "BEEF-vdW", "program": "VASP 6.6.1", "values": {"magnetic order": "none", "net spin moment": 0.0, "spin moment of Mo": 0.0}}, {"method": "optB86b-vdW", "program": "VASP 6.6.1", "values": {"magnetic order": "none", "net spin moment": 0.0, "spin moment of Mo": 0.0}}, {"method": "optB88-vdW", "program": "VASP 6.6.1", "values": {"magnetic order": "none", "net spin moment": 0.0, "spin moment of Mo": 0.0}}, {"method": "PBE+D3", "program": "our DFT code", "values": {"magnetic order": "none", "net spin moment": 0.0, "spin moment of Mo": 0.0}, "vCPU_hours": 0.74, "longest_run": "Our DFT code, PBE+D3 single point (16 atoms, 175 k-points, spin-polarised, light settings): 37 s on 4 vCPUs (Intel Xeon)"}, {"method": "rev-vdW-DF2", "program": "VASP 6.6.1", "values": {"magnetic order": "none", "net spin moment": 0.0, "spin moment of Mo": 0.0}}, {"method": "revPBE+D3", "program": "our DFT code", "values": {"magnetic order": "none", "net spin moment": 0.0, "spin moment of Mo": 0.0}, "vCPU_hours": 0.82, "longest_run": "Our DFT code, revPBE+D3 single point (16 atoms, 175 k-points, spin-polarised, light settings): 45 s on 4 vCPUs (Intel Xeon)"}, {"method": "rVV10", "program": "VASP 6.6.1", "values": {"magnetic order": "none", "net spin moment": 0.0, "spin moment of Mo": 0.0}}, {"method": "vdW-DF-cx", "program": "VASP 6.6.1", "values": {"magnetic order": "none", "net spin moment": 0.0, "spin moment of Mo": 0.0}}, {"method": "vdW-DF2", "program": "VASP 6.6.1", "values": {"magnetic order": "none", "net spin moment": 0.0, "spin moment of Mo": 0.0}}, {"method": "vdW-DF3-opt2", "program": "VASP 6.6.1", "values": {"magnetic order": "none", "net spin moment": 0.0, "spin moment of Mo": 0.0}}], "meta-GGAs": [{"method": "LAK", "program": "VASP 6.6.1", "values": {"magnetic order": "ferromagnetic", "net spin moment": 2.32, "spin moment of Mo": 0.51}}, {"method": "MS2", "program": "VASP 6.6.1", "values": {"magnetic order": "none", "net spin moment": 0.0, "spin moment of Mo": 0.0}}, {"method": "OFR2", "program": "VASP 6.6.1", "values": {"magnetic order": "none", "net spin moment": 0.0, "spin moment of Mo": 0.0}}, {"method": "revTPSS", "program": "VASP 6.6.1", "values": {"magnetic order": "none", "net spin moment": 0.0, "spin moment of Mo": 0.0}}, {"method": "r²SCAN", "program": "our DFT code", "qualified_as": {"magnetic order": "undecided"}, "values": {"magnetic order": "ferromagnetic", "net spin moment": 0.83, "spin moment of Mo": 0.18}, "vCPU_hours": 2.2, "longest_run": "Our DFT code, r²SCAN single point (16 atoms, 175 k-points, spin-polarised, light settings): 1.8 min on 4 vCPUs (Intel Xeon)"}, {"method": "r²SCAN", "program": "VASP 6.6.1", "qualified_as": {"magnetic order": "undecided"}, "values": {"magnetic order": "ferromagnetic", "net spin moment": 0.76, "spin moment of Mo": 0.17}}, {"method": "r²SCAN", "program": "ABINIT 10.8.3", "qualified_as": {"magnetic order": "undecided"}, "values": {"magnetic order": "ferromagnetic", "net spin moment": 0.75, "spin moment of Mo": 0.17}}, {"method": "r²SCAN+D3", "program": "our DFT code", "qualified_as": {"magnetic order": "undecided"}, "values": {"magnetic order": "ferromagnetic", "net spin moment": 0.27, "spin moment of Mo": 0.06}, "vCPU_hours": 2.9, "longest_run": "Our DFT code, r²SCAN+D3 single point (16 atoms, 175 k-points, spin-polarised, light settings): 1.9 min on 16 vCPUs (Intel Xeon)"}, {"method": "r²SCAN+D4", "program": "our DFT code", "qualified_as": {"magnetic order": "undecided", "net spin moment": "in its own antiferromagnetic order"}, "values": {"magnetic order": "antiferromagnetic", "net spin moment": 0.0, "spin moment of Mo": 0.19}, "vCPU_hours": 3.1, "longest_run": "Our DFT code, r²SCAN+D4 single point (16 atoms, 175 k-points, spin-polarised, light settings): 1.9 min on 4 vCPUs (Intel Xeon)"}, {"method": "r²SCAN+rVV10", "program": "our DFT code", "qualified_as": {"magnetic order": "undecided", "net spin moment": "in its own antiferromagnetic order"}, "values": {"magnetic order": "antiferromagnetic", "net spin moment": 0.0, "spin moment of Mo": 0.18}, "vCPU_hours": 3.2, "longest_run": "Our DFT code, r²SCAN+rVV10 single point with band energies (32 atoms, 240 k-points, bands at 110 k-points, spin-polarised): 3.8 min on 16 vCPUs (Intel Xeon)"}, {"method": "r²SCAN-L", "program": "VASP 6.6.1", "values": {"magnetic order": "none", "net spin moment": 0.0, "spin moment of Mo": 0.0}}, {"method": "SCAN", "program": "VASP 6.6.1", "qualified_as": {"magnetic order": "undecided"}, "values": {"magnetic order": "ferromagnetic", "net spin moment": 0.59, "spin moment of Mo": 0.13}}], "hybrid functionals": [{"method": "B3LYP", "program": "our DFT code", "qualified_as": {"magnetic order": "its energy against the other sort of order wasn't established", "net spin moment": "in its own antiferromagnetic order"}, "values": {"magnetic order": "antiferromagnetic", "net spin moment": 0.0, "spin moment of Mo": 0.5}, "vCPU_hours": 106, "longest_run": "Our DFT code, B3LYP relaxation (32 atoms, 18 k-points, spin-polarised, 7 steps): 2.6 h on 32 vCPUs (Intel Xeon)"}, {"method": "HSE06", "program": "our DFT code", "qualified_as": {"magnetic order": "undecided"}, "notes": ["In a magnetic alloy or element, HSE06 has several states of the d orbitals, and one of lower symmetry may lie below this one. In our tests in HSE06 one did in four of eight such metals, by 0.04 to 0.21 eV per atom. Opposed spins can themselves lower the symmetry and reach such a state, so the difference between the two orders may be off by as much."], "values": {"magnetic order": "ferromagnetic", "net spin moment": 2.17, "spin moment of Mo": 0.44}, "vCPU_hours": 34, "longest_run": "Our DFT code, HSE06 relaxation (32 atoms, 18 k-points, spin-polarised, 6 steps): 32 min on 32 vCPUs (AMD EPYC)"}, {"method": "HSE06", "program": "VASP 6.6.1", "qualified_as": {"magnetic order": "its energy against the other sort of order wasn't established"}, "values": {"magnetic order": "ferromagnetic", "net spin moment": 2.91, "spin moment of Mo": 0.5}}, {"method": "HSE06+D3", "program": "our DFT code", "qualified_as": {"magnetic order": "undecided", "net spin moment": "in its own antiferromagnetic order"}, "notes": ["In a magnetic alloy or element, HSE06+D3 has several states of the d orbitals, and one of lower symmetry may lie below this one. In our tests in HSE06 one did in four of eight such metals, by 0.04 to 0.21 eV per atom. Opposed spins can themselves lower the symmetry and reach such a state, so the difference between the two orders may be off by as much."], "values": {"magnetic order": "antiferromagnetic", "net spin moment": 0.0, "spin moment of Mo": 0.43}, "vCPU_hours": 95, "longest_run": "Our DFT code, HSE06+D3 relaxation (32 atoms, 18 k-points, spin-polarised, 7 steps): 1.8 h on 32 vCPUs (Intel Xeon)"}, {"method": "HSEsol", "program": "our DFT code", "qualified_as": {"magnetic order": "undecided"}, "notes": ["In a magnetic alloy or element, HSEsol has several states of the d orbitals, and one of lower symmetry may lie below this one. In our tests in HSE06 one did in four of eight such metals, by 0.04 to 0.21 eV per atom. Opposed spins can themselves lower the symmetry and reach such a state, so the difference between the two orders may be off by as much."], "values": {"magnetic order": "ferromagnetic", "net spin moment": 1.96, "spin moment of Mo": 0.4}, "vCPU_hours": 46, "longest_run": "Our DFT code, HSEsol relaxation (32 atoms, 18 k-points, spin-polarised, 6 steps): 44 min on 32 vCPUs (Intel Xeon)"}, {"method": "PBE0", "program": "our DFT code", "qualified_as": {"magnetic order": "its energy against the other sort of order wasn't established", "net spin moment": "in its own antiferromagnetic order"}, "values": {"magnetic order": "antiferromagnetic", "net spin moment": 0.0, "spin moment of Mo": 0.54}, "vCPU_hours": 54, "longest_run": "Our DFT code, PBE0 relaxation (32 atoms, 18 k-points, spin-polarised, 6 steps): 52 min on 32 vCPUs (AMD EPYC)"}, {"method": "r²SCAN0", "program": "our DFT code", "qualified_as": {"magnetic order": "undecided", "net spin moment": "in its own antiferromagnetic order"}, "notes": ["In a magnetic alloy or element, r²SCAN0 has several states of the d orbitals, and one of lower symmetry may lie below this one. In our tests in HSE06 one did in four of eight such metals, by 0.04 to 0.21 eV per atom. Opposed spins can themselves lower the symmetry and reach such a state, so the difference between the two orders may be off by as much."], "values": {"magnetic order": "antiferromagnetic", "net spin moment": 0.0, "spin moment of Mo": 0.67}, "vCPU_hours": 62, "longest_run": "Our DFT code, r²SCAN0 relaxation (32 atoms, 18 k-points, spin-polarised, 6 steps): 60 min on 32 vCPUs (Intel Xeon)"}, {"method": "r²SCANh", "program": "our DFT code", "qualified_as": {"magnetic order": "undecided", "net spin moment": "in its own antiferromagnetic order"}, "notes": ["In a magnetic alloy or element, r²SCANh has several states of the d orbitals, and one of lower symmetry may lie below this one. In our tests in HSE06 one did in four of eight such metals, by 0.04 to 0.21 eV per atom. Opposed spins can themselves lower the symmetry and reach such a state, so the difference between the two orders may be off by as much."], "values": {"magnetic order": "antiferromagnetic", "net spin moment": 0.0, "spin moment of Mo": 0.48}, "vCPU_hours": 38, "longest_run": "Our DFT code, r²SCANh relaxation (32 atoms, 18 k-points, spin-polarised, 6 steps): 44 min on 32 vCPUs (Intel Xeon)"}]}, "without_a_value": [{"methods": ["PBE+U in our DFT code"], "why": "Our set-up doesn't run it: PBE+U's Hubbard U and elements' energies were fitted to oxides, and don't hold in an alloy."}]}